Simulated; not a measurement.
{"property": "energy of a planar fault", "host": "CdS", "host_structure": "wurtzite", "fault": "prismatic stacking fault on (1 1 -2 0), with a shift of 1/2[1 -1 0 1]", "series": ["The prismatic stacking fault on (1 1 -2 0), with a shift of 1/2[1 -1 0 1] in wurtzite crystals", "Planar faults in wurtzite CdS"], "definition": "The energy is the excess over the perfect crystal, for each unit of the fault's area.", "method": "r²SCAN in our DFT code, with plane waves and PAW, in a periodic cell of 56 atoms with no vacuum, and one fault in its 29 Å. The learned potential PET-MAD relaxed 4 shaken starts, and 4 in cells doubled in the plane. r²SCAN relaxed the ideal structure, the potential's lowest and a shake of the best, with the atoms and the cell's third vector free. No atom was added or removed. The plane waves faded out smoothly about a cutoff of 390 eV, with Gaussian smearing of 0.01 eV, and energies are taken to zero width. It was relaxed on 4×4×2 (generalised) k-points, and its energy is on 7×7×1 (generalised). Our DFT code's search for lower electronic states ran on each final structure, and included magnetic ones. HSE06, PBEsol and LDA repeated it as single points on r²SCAN's structures, at 300, 300 and 300 eV. The structures were scaled by 0.991 for PBEsol and 0.979 for LDA, which brings the pure host to that functional's own volume. HSE06 took the coarser mesh, and its energies add r²SCAN's change from that to the finer one. TASK gave band edges alone. As one of a random few per cent, r²SCAN's single points were repeated in VASP 6.6.1, at 520 eV and from our DFT code's moments, on the coarser mesh and with our DFT code's change to the finer one added. There is no spin–orbit coupling, and no vibration or temperature. Neighbours are listed out to 3.10 Å, or to 1.22 times the nearest one's distance if that is more.", "known_errors": "Boundaries of this sort haven't been checked against measurements. Cells half as long again moved 14 faults' energies by 1.2 mJ/m² (0.5%) on average, and at most by 9 (2.5%). A search with about three times the starts changed none of 19 boundaries drawn at random.", "fault_energy_mJ_per_m2": {"r2SCAN": 260, "HSE06": 245, "PBEsol": 248, "LDA": 286, "r2SCAN in VASP": 261}, "agreement": "The methods agree on the sign. They span 41, or 16% of their mean size.", "band_edges": {"about": "These are one-electron levels of the repeated cell, with no exciton. Each shift is from the perfect crystal's edge, aligned by the atoms' potentials midway between faults, and a narrowing over the gap means that the bands overlap. r²SCAN looked for the edges at the crystal's valleys and along lines of the plane's zone, and the other functionals took its best k-points, which are in the cell's first two reciprocal vectors. A share is a level's within 4 Å of a fault's middle, where 29% of the atoms lie. A level that the fault binds weakly or repels depends on the faults' spacing. A shift away from the gap comes from the repetition, and a lone fault has none. Against 12 measured falls of an exciton's energy at stacking faults, HSE06's narrowing had a median error of 23% (0.03 eV). It was within 15% for six of seven faults in 4H-SiC and 78% too large for the (4,1) fault, and 31 to 52% too small in GaN, ZnO and GaAs. Other boundaries' levels weren't checked. Cells half as long again moved five narrowings by 0.02 eV (14%) on average, and more than doubled 3C-SiC's, which is polar.", "HSE06": {"perfect_gap_eV": 2.193, "narrowing_eV": 0.044, "last_filled_level": {"shift_eV": 0.067, "share_near_a_fault": 0.62, "k_in_the_plane": [0.0, 0.0]}, "first_empty_level": {"shift_eV": 0.023, "share_near_a_fault": 0.26, "k_in_the_plane": [0.0, 0.0]}}, "r2SCAN": {"perfect_gap_eV": 1.64, "narrowing_eV": 0.041, "last_filled_level": {"shift_eV": 0.063, "share_near_a_fault": 0.62, "k_in_the_plane": [0.0, 0.0]}, "first_empty_level": {"shift_eV": 0.023, "share_near_a_fault": 0.26, "k_in_the_plane": [0.0, 0.0]}}, "TASK": {"perfect_gap_eV": 2.77, "narrowing_eV": 0.054, "last_filled_level": {"shift_eV": 0.077, "share_near_a_fault": 0.66, "k_in_the_plane": [0.0, 0.0]}, "first_empty_level": {"shift_eV": 0.024, "share_near_a_fault": 0.25, "k_in_the_plane": [0.0, 0.0]}}, "agreement_on_the_narrowing": "The methods agree on the sign. They span 0.013, or 28% of their mean size."}, "at_the_fault_r2SCAN": {"energy_for_each_cell_of_the_plane_meV": 790.3, "area_of_that_cell_ang2": 48.79, "on_the_coarser_mesh_mJ_per_m2": 260, "expansion_along_the_normal_ang": 0.301, "nearest_inequivalent_atoms": [{"element": "S", "height_ang": -5.38, "neighbours_ang": "2 Cd at 2.542, 1 Cd at 2.548, 1 Cd at 2.553", "bader_charge_e": -0.95}, {"element": "S", "height_ang": -3.32, "neighbours_ang": "1 Cd at 2.515, 2 Cd at 2.540, 1 Cd at 2.547", "bader_charge_e": -0.94}, {"element": "Cd", "height_ang": -3.3, "neighbours_ang": "1 S at 2.518, 2 S at 2.540, 1 S at 2.553", "bader_charge_e": 0.95}, {"element": "Cd", "height_ang": -1.29, "neighbours_ang": "1 S at 2.515, 1 S at 2.542, 2 S at 2.595", "bader_charge_e": 0.94}, {"element": "S", "height_ang": 1.15, "neighbours_ang": "1 Cd at 2.518, 1 Cd at 2.542, 2 Cd at 2.595", "bader_charge_e": -0.96}, {"element": "Cd", "height_ang": 1.22, "neighbours_ang": "1 S at 2.515, 1 S at 2.542, 2 S at 2.595", "bader_charge_e": 0.94}, {"element": "Cd", "height_ang": 3.23, "neighbours_ang": "1 S at 2.518, 2 S at 2.540, 1 S at 2.553", "bader_charge_e": 0.95}, {"element": "S", "height_ang": 3.25, "neighbours_ang": "1 Cd at 2.515, 2 Cd at 2.540, 1 Cd at 2.547", "bader_charge_e": -0.94}, {"element": "S", "height_ang": 5.31, "neighbours_ang": "2 Cd at 2.542, 1 Cd at 2.548, 1 Cd at 2.553", "bader_charge_e": -0.95}, {"element": "Cd", "height_ang": 5.33, "neighbours_ang": "2 S at 2.543, 2 S at 2.548", "bader_charge_e": 0.95}]}, "starts_on_the_coarser_mesh_r2SCAN": [{"start": "the ideal structure", "atoms": 56, "energy_mJ_per_m2": 260, "sideways_move_from_the_ideal_ang": 0.0, "ended": "as the one given"}, {"start": "the potential's lowest", "atoms": 56, "energy_mJ_per_m2": 260, "sideways_move_from_the_ideal_ang": 0.0}, {"start": "a shake of the best", "atoms": 56, "energy_mJ_per_m2": 260, "sideways_move_from_the_ideal_ang": 0.0}], "perfect_crystal_r2SCAN": {"space_group": "P6_3mc (186)", "unstrained_cell_to_which_the_indices_refer": {"a_ang": 4.164, "b_ang": 4.164, "c_ang": 6.765, "alpha": 90.0, "beta": 90.0, "gamma": 120.0}, "bulk_modulus_at_fixed_shape_and_sites_GPa": 60, "unstrained_gap_eV": 1.64, "atoms": [{"element": "Cd", "neighbours_ang": "3 S at 2.544, 1 S at 2.550", "bader_charge_e": 0.95}, {"element": "S", "neighbours_ang": "3 Cd at 2.544, 1 Cd at 2.550", "bader_charge_e": -0.95}]}, "structure_r2SCAN": {"space_group": "Iba2 (45)", "cell_ang": [[6.765, 0.0, 0.0], [0.0, 7.212, 0.0], [-3.383, -3.606, 29.448]], "atoms_ang": ["Cd -0.006 1.201 0.917", "Cd 3.377 6.011 0.917", "S 4.209 1.203 0.917", "S 0.826 6.009 0.917", "Cd -0.006 4.806 2.999", "Cd 3.377 2.406 2.999", "S 4.209 4.810 2.999", "S 0.827 2.402 2.999", "Cd -0.006 1.198 5.080", "Cd 3.377 6.014 5.080", "S 4.209 1.206 5.083", "S 0.826 6.006 5.083", "Cd -0.005 4.799 7.163", "Cd 3.377 2.413 7.163", "S 4.209 4.818 7.164", "S 0.827 2.394 7.164", "Cd -0.009 1.174 9.236", "Cd 3.374 6.038 9.236", "S 4.209 1.225 9.252", "S 0.827 5.987 9.252", "Cd -0.003 4.767 11.335", "Cd 3.380 2.445 11.335", "S 4.222 4.840 11.318", "S 0.840 2.372 11.318", "Cd 0.019 1.129 13.344", "Cd 3.401 -1.129 13.344", "S 4.250 1.323 13.414", "S 0.868 -1.323 13.414", "Cd 3.401 1.129 15.856", "Cd 0.019 -1.129 15.856", "S 0.868 1.323 15.786", "S 4.250 -1.323 15.786", "Cd 3.380 4.767 17.864", "Cd -0.003 2.445 17.864", "S 0.840 4.840 17.882", "S 4.222 2.372 17.882", "Cd 3.374 1.174 19.964", "Cd -0.009 -1.174 19.964", "S 0.827 1.225 19.948", "S 4.209 -1.225 19.948", "Cd 3.377 -2.413 22.036", "Cd -0.005 2.413 22.036", "S 0.827 -2.394 22.035", "S 4.209 2.394 22.035", "Cd 3.377 1.198 24.120", "Cd -0.006 -1.198 24.120", "S 0.826 1.206 24.117", "S -2.556 -1.206 24.117", "Cd 3.377 -2.406 26.201", "Cd -0.006 2.406 26.201", "S 0.827 -2.402 26.201", "S -2.556 2.402 26.201", "Cd 3.377 1.201 28.283", "Cd -0.006 -1.201 28.283", "S 0.826 1.203 28.282", "S -2.556 -1.203 28.282"]}, "run_times": ["r²SCAN relaxation of the perfect crystal, in our DFT code (4 atoms): 13 s on 8 vCPUs (AMD EPYC).", "a search of a boundary's structures on the learned potential PET-MAD (56 atoms): 57 s on 16 vCPUs (AMD EPYC).", "r²SCAN relaxation of a fault, with single points of it and of the perfect crystal, in our DFT code (56 atoms): 476 s on 16 vCPUs (AMD EPYC).", "HSE06 single points on r²SCAN's structures, in our DFT code (56 atoms): 1,216 s on 16 vCPUs (AMD EPYC 9755).", "PBEsol search for the perfect crystal's volume, in our DFT code (4 atoms): 5 s on 8 vCPUs (AMD EPYC).", "PBEsol single points on r²SCAN's structures, in our DFT code (56 atoms): 131 s on 16 vCPUs (AMD EPYC 9755).", "LDA search for the perfect crystal's volume, in our DFT code (4 atoms): 4 s on 8 vCPUs (AMD EPYC).", "LDA single points on r²SCAN's structures, in our DFT code (56 atoms): 70 s on 16 vCPUs (AMD EPYC).", "TASK single points on r²SCAN's structures, in our DFT code (56 atoms): 307 s on 16 vCPUs (Intel Xeon 6975P-C)."]}